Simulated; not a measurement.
{"formula": "Cu2MgSiS4", "space_group": "I-42m", "property": "point defect", "of": {"defect": "Cu on Mg's site"}, "method": {"name": "r²SCAN supercell at one k-point, searched from several starting structures in PBEsol, corrected for its size, and set against HSE06's band edges", "program": "VASP 6.6.1, with our DFT code for the band edges and the permittivity, and pydefect 0.10.1 for the correction"}, "notes": ["Only the nearest neighbours are listed, so longer bonds may be left out.", "The remaining notes are on the crystal's structure and ground state.", "r²SCAN puts Cu's and Ag's filled d levels too high, so such a compound's gap is typically 0.6 to 1.1 eV too narrow, and can close."], "caution": "Some of these results are doubtful; see the notes after them.", "structure": {"cell": {"a": 5.391, "c": 10.228}, "sites": [["Cu", "4d", 0, 0.5, 0.25], ["Mg", "2a", 0, 0, 0], ["Si", "2b", 0, 0, 0.5], ["S", "8i", 0.2249, 0.2249, 0.3742]], "relaxed_in": "r²SCAN", "starting_structure": "a calculated one from the Open Quantum Materials Database"}, "values": {"stable_charges": null, "transition_levels": null, "formation_energy_with_fermi_level_at_valence_band_top_eV": null, "formation_energy_with_fermi_level_in_mid_gap_eV": null}, "ground_state": {"method": "r²SCAN", "program": "our DFT code", "energy_above_hull_meV_per_atom": 3, "magnetic_order": "none"}, "notes_on_the_results": {"notes": ["Charges from +1 to −3 were calculated, in a supercell of 48 atoms whose images lie 9.9 Å apart. There, at one mean-value k-point, away from Γ, VASP relaxed 15 defect structures with PBEsol, and then, with r²SCAN, the best at each charge that the defect held. A relaxation stops, often at its first step in the second functional, once it is predicted to gain under 4 meV more in the first or 8 meV in the second, and that gain is counted. One that runs out of steps may have up to 50 meV left. The size correction (after Kumagai and Oba) uses a static permittivity of 8.2.", "The band edges are HSE06's, by our DFT code, 3.0 eV apart. Aligned by the mean electrostatic potential, HSE06's valence-band top lies 0.78 eV below r²SCAN's, and its conduction-band bottom 0.07 eV above r²SCAN's, whose gap is 2.13 eV with the supercell's settings. Unless it is said below, a deep level stays put while those edges move, so its depth changes by that edge's shift.", "The defect's levels aren't settled, since at a charge of −3 the whole cell rearranged. Started from the same rearrangement, the perfect supercell gains nothing that matters in PBEsol, so the rearrangement is the defect's own, and reaches too far for this cell.", "The study goes on without counting those runs of the defect, so none of the numbers below is settled. That leaves no calculated state at a charge of −3, though one there may be stable. It may lie far lower, so any formation energy below may be far too high, and any charge beyond those that were calculated is a guess. As the Fermi level rises through the gap, the defect's charge goes from 0 to −1. (0/−1) lies 1.04 eV above the valence-band top and 1.93 eV below the conduction-band bottom.", "At a charge of −1, it has 4 S at 2.35 Å, where Mg had 4 S at 2.46 Å. At a charge of 0, with one unpaired electron, it has 4 S at 2.34 Å, where Mg had 4 S at 2.46 Å.", "Formation energy, not settled: −0.29 eV with the Fermi level in mid-gap (0.15 eV at the valence-band top and −1.78 eV at the conduction-band bottom), under the conditions of growth that favour the defect most, with chemical potentials, counted from the elements at 0 K, of 0.00 eV for Cu and −2.50 eV for Mg, in equilibrium with elemental Cu, solid Cu₃SiS₄ from Alexandria and solid Mg₂SiS₄ from the Materials Project. Where the energy is below zero, the defect would form until it had moved the Fermi level. These energies put the crystal 3 meV per atom above its competing phases of other formulas, which is within the functional's error, so it is taken as level with them, which narrows the chemical potentials' range or fixes them.", "At a charge of 0 the defect can capture an electron from the conduction-band bottom, which frees 1.93 eV. Its luminescence isn't settled, since its levels aren't, so these numbers are only for information. The atoms then move, by 0.6 amu^½ Å in mass-weighted distance, and give 0.11 eV to phonons, so the emission peaks at 1.83 eV. Of that relaxation, 0.08 eV is the correction for the cell's size, mostly for the ions' polarisation beyond it. The motion and its forces are only those within the cell. They relax too little within the cell for the phonons' energy to be told from noise, but by a classical estimate the band is 0.17 eV wide at half its height at 300 K. As it came, that energy is 43 meV, for a Huang–Rhys factor of 2.4, which is only for information. The two states' parabolas cross 7.9 eV up, which is the classical barrier to capture without light. Any error in HSE06's gap passes into these energies.", "At a charge of −3 at least one starting structure didn't settle, or rearranged the whole cell, and is left out. Where Cu has a partly filled d or f shell, its levels are less sure, since r²SCAN misplaces such a shell.", "These further numbers aren't settled. A state at a charge of −3 isn't counted, since the whole cell rearranged. If it is counted, then by r²SCAN's own states, at +1, 0, −1 and −3, the uncounted state at a charge of −3 misses being stable by 0.66 eV."], "on_the_method": {"known_error": "This sort of defect wasn't checked systematically, but donors' levels deeper than 0.1 eV were 0.4 eV from measured ones on average, and anion vacancies' 0.6 eV; formation energies were 0.5 eV off for Schottky and Frenkel pairs, nearly all in halides, and a like calculation of neutral oxygen vacancies was 0.8 eV off."}}, "run_times": {"this_property": ["Our DFT code, r²SCAN single point (8 atoms, 75 k-points): 7 s on 4 vCPUs (Intel Xeon).", "Our DFT code, HSE06 single point with band energies (8 atoms, 75 k-points, bands at 4 k-points): 22 s on 16 vCPUs (Intel Xeon).", "Our DFT code, r²SCAN single point with band energies (8 atoms, 147 k-points, bands at 4 k-points): 7 s on 4 vCPUs (Intel Xeon).", "Our DFT code, r²SCAN DFPT Γ-point phonons, permittivity and Born charges with their ground state (8 atoms, 5×5×5 k-mesh, further k-points of its own for the field's response): 21 s on 16 vCPUs (AMD EPYC).", "pydefect, finite-size charge corrections, 18 runs: 2 to 3 s each on 4 vCPUs, summing to 43 s.", "Its runs, timed or not, include those on the perfect crystal, and any on an element, but not those behind its hull of competing phases."]}}